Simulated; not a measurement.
{"formula": "NdOsO4", "space_group": "Pna2_1", "property": "band gap", "method": {"name": "HSE06, without phonons or spin–orbit coupling", "program": "our DFT code", "known_error": "In our one test on a magnet of a 4d or 5d metal HSE06's gap was about 2 eV wider than the measured one, and in 44 magnetic insulators of 3d metals it missed by 0.7 eV on average."}, "notes": ["The least direct gap is taken within one spin.", "HSE06's band edges were sought on its k-mesh, at points where the ground state's bands lie at or near their edges, and where its own levels pointed to a narrower gap. So a place that symmetry doesn't fix is usually taken from those bands, and is only rough.", "Real 4f levels can lie within the gap, and absorb light below it.", "Spin–orbit coupling, which is left out, may change this gap.", "Coordinates of k are in the reciprocal axes of the conventional cell.", "The remaining notes are on the crystal's structure and ground state.", "Nd is calculated as trivalent, with its 4f electrons held in the core, so their moment and levels are left out. Its PAW file is pslibrary's, regenerated with an added f projector that was set by agreement with VASP.", "The ground state's values with spin–orbit coupling are our DFT code's without it, plus the changes that VASP finds in r²SCAN, since our DFT code can't add it with our PAW files that hold 4f electrons in the core.", "The magnetic orders were compared without spin–orbit coupling, which is strong on Os, and can change which is lowest.", "r²SCAN can choose the wrong magnetic order, or give one to a crystal that really has none."], "caution": "The crystal's structure or ground state is in some doubt; see the notes after the results.", "values": {"band_gap_eV": 2.1, "gap_type": "indirect, but nearly direct", "valence_top_at": "near k = (0.07, 0.3, 0.48)", "conduction_bottom_at": "Γ", "least_direct_gap_eV": 2.11, "least_direct_gap_at": "Γ", "band_gap_with_spin_orbit_eV": null}, "structure": {"cell": {"a": 14.919, "b": 7.559, "c": 5.493}, "sites": [["Nd", "4a", 0.0619, 0.123, 0], ["Nd", "4a", 0.0992, 0.6197, 0.0608], ["Os", "4a", 0.1655, 0.3732, 0.5656], ["Os", "4a", 0.1686, 0.8736, 0.5718], ["O", "4a", 0.0517, 0.3993, 0.7516], ["O", "4a", 0.0597, 0.8445, 0.7687], ["O", "4a", 0.0841, 0.8968, 0.2949], ["O", "4a", 0.1041, 0.3417, 0.2701], ["O", "4a", 0.1612, 0.1237, 0.6497], ["O", "4a", 0.1681, 0.6241, 0.479], ["O", "4a", 0.2219, 0.8268, 0.8931], ["O", "4a", 0.2266, 0.4215, 0.8762]], "relaxed_in": "r²SCAN", "starting_structure": "a measured one from the Crystallography Open Database"}, "ground_state": {"method": "r²SCAN", "program": "our DFT code", "energy_above_hull_meV_per_atom": 0, "band_gap_eV": 1.02, "band_gap_with_spin_orbit_eV": 0.72, "magnetic_order_without_4f_moments": "ferrimagnetic"}, "notes_on_the_results": {"notes": ["Both edges belong to the spin of the positive moments.", "HSE06 with spin–orbit coupling isn't set up here for magnets. The change that the coupling makes in VASP's r²SCAN would leave a gap of 1.79 eV, but what it does to this partly filled shell there needn't hold in HSE06.", "The remaining notes are on the crystal's structure and ground state.", "The ground state's band edges weren't searched for again with spin–orbit coupling, so its gap with that may be too wide."]}, "run_times": {"this_property": ["Our DFT code, HSE06 single point with band energies (48 atoms, 18 k-points, bands at 7 k-points, spin-polarised): 26 min on 32 vCPUs (AMD EPYC)."]}}